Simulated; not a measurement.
{"title": "HF replacing OH on (*O)₃Si(OH), with NH₃ as the proton's relay, on amorphous SiO₂ with 2.1 OSiMe₃ and 2.1 OH per nm², at site 2", "sort": "exchange of an end group", "process": "chemical etching, by neutral molecules or atoms in a vacuum, with no ions, light or solvent", "equation": "(*O)₃Si(OH) + HF(g) + NH₃(g) → (*O)₃SiF + H₂O(g) + NH₃(g)", "notation": "A star marks an atom that is bound to the rest of the solid, a dot a dangling bond, and (g) one molecule or atom in the gas.", "surface": "amorphous SiO₂ with 2.1 OSiMe₃ and 2.1 OH per nm². The values are those of this slab's site 2 alone, and a glass's other sites can differ widely, even with the same formula.", "molecules": ["HF, hydrogen fluoride", "NH₃, ammonia"], "series": [{"series": "A molecule breaks one of a surface atom's bonds (the etchant: HF; the surface: amorphous SiO₂ with 2.1 OSiMe₃ and 2.1 OH per nm²; the site: 2; the bond: to OH; the atom's end groups: (OH); the atom's bonds to the solid: 3)", "what_changes": "the proton's relay", "here": "NH₃"}, {"series": "A molecule breaks one of a surface atom's bonds (the etchant: HF; the proton's relay: NH₃; the atom's end groups: (OH); the atom's bonds to the solid: 3; the kind of bond: an end group's)", "what_changes": "the surface and its site", "here": "amorphous SiO₂ with 2.1 OSiMe₃ and 2.1 OH per nm²; site 2; (*O)₃Si(OH); bond to OH"}], "method": {"slab": "The slab was cut from a glass that the learned potential PET-MAD-S 1.6 quenched from the melt, and that r²SCAN+rVV10 relaxed to zero stress. Its lower part is held, and the cut bonds there are capped with H or OH. That potential chose which silanols to condense, and annealed the top, and r²SCAN+rVV10 then chose among several forms. SiMe₃ took the place of H in half of the silanols. For this record DFT relaxed all but the 34 held atoms of the slab's 137 (Si₃₂C₉H₃₆O₆₀), in a periodic cell of 12.05 by 12.04 Å at 91° (1.45 nm²) that is 27.5 Å high. The cell's sides and the held atoms' places were set beforehand, with our DFT code, another plane-wave PAW code.", "dft": "Plane-wave PAW DFT in VASP 6.6.1, with a cutoff of 500 eV, the Γ point alone, Gaussian smearing of 0.01 eV and a dipole correction. Each gas is one molecule in a box, at the same cutoff. The PAW datasets are VASP's C_GW_new, F_GW_new, H_GW, N_GW_new, O_GW_new and Si, whose projectors are applied in real space on slabs. Structures were converged on r²SCAN+rVV10's own forces, to 0.03 eV/Å unless a doubt says otherwise, by our optimiser, in which a learned potential only chooses the next point. Each energy is then a single point from a fresh start, with its total moment held at a whole number. Where a closed shell on a slab had orbitals that polarise easily, or a narrow gap, a start with opposed moments was tried too, and a triplet if that won, if the gap was narrow or, in r²SCAN+rVV10, if one atom had filled and empty levels close together. A molecule with a small gap was tried at other total moments. Other methods began from r²SCAN+rVV10's moments, and on a slab kept an open shell's total. The lowest state is given, and that search can miss a lower one. The values in HSE06-D3(BJ), rev-vdW-DF2 and RPBE are such single points on r²SCAN+rVV10's structures, and not those methods' own minima or saddles. RPBE has no dispersion term, so can put a state that dispersion binds, as it does a large adsorbed molecule, far too high. Short launches in RPBE start each run, seed its spins, and print the charges of r²SCAN+rVV10's orbitals, which they then hold still. Their energies and forces, of which VASP can warn, aren't used. HSE06's exact exchange is on VASP's coarser grid (PRECFOCK = Fast), which by an estimate puts about 1% of such cases off by 0.02 to 0.05 eV, or over 10% of a small value.", "search": "Paths were searched with the potential PET-MAD (PET-MAD-S 1.6, learned from r²SCAN without spin), with D3(BJ) added. From 1 choice of reacting atoms it relaxed 179 poses with the bonds half made, tried to climb from 26 of them to saddles, and drove the bonds from 16 other starts, and found 17 paths, repeats included. 8 of the lowest paths were then tried in DFT. The record gives one that runs downhill from the gas if there is one, and otherwise the lowest, preferring those without side reactions. Each saddle has a negative curvature in DFT, and was followed down on both sides. A lower path, or another reaction altogether, may exist. Any barrier between the gas and the path's start wasn't searched for in DFT. Beside those counts, a second search from 40 new starts, with another learned potential, offered DFT two further paths. The lowest product was also sought by a second search, from new starts. Adsorbed forms were then sought again, by 236 relaxations on PET-MAD, this time also keeping those in which a proton passes to a base. DFT relaxed 3 of the new forms, which gave the adsorbed complex.", "clusters": "A value “on a cluster” is the slab's in HSE06-D3(BJ), plus the named method's less HSE06-D3(BJ)'s on H8FNO4Si, which is cut from each structure around the reacting atoms, with H on its 3 cut bonds. A gas is its own cluster. Those runs are PySCF's, all-electron and scalar-relativistic (X2C), with density fitting and no counterpoise correction. The functionals are in x2c-TZVPPall with added diffuse functions, and the VV10 and rVV10 terms are evaluated on densities that were converged without them. CCSD(T) is on restricted Hartree–Fock orbitals in x2c-TZVPPall, with a frozen core, and without the empty natural orbitals that MP2 and HSE06 hardly fill. MP2 adds those orbitals and the step to x2c-QZVPPall with diffuse functions, without extrapolating. Whatever the cluster leaves out, such as most of a molecule's binding by dispersion, stays the hybrid's. As a test of the cut, the change from r²SCAN+rVV10 to HSE06-D3(BJ) in the barrier differs by 0.00 eV between cluster and slab, or 0% of that value. In six steps of deposition, ωB97M-V's values on a cluster lay a mean 0.07 eV (6%) from its values on the whole slab in our DFT code, mostly binding more, and 0.19 eV (25%) for one adsorption.", "zero_point_terms": "They are harmonic, from the vibrations of 12 atoms at and around the reacting bonds, with all the others held. DFT's are from central differences of 0.03 Å, which soften the turning of an X–H, so that a free H₂'s or HF's reads up to about 200i cm⁻¹. "}, "known_errors": ["Where 17 saddles from the same search were set against experiments, mostly for small molecules on silicon and metals, r²SCAN+rVV10's energy from the gas was off by 0.38 eV on average (70% of their mean size), and too low in 16. Against seven measured activation energies of eliminations from silanes, halodisilanes and germanes in the gas, r²SCAN+rVV10 with zero-point terms was off by 0.18 eV on average (8%), and missed our mark on the changes between like reactions (0.28 eV off, or about 100% of their mean size). On those molecules ωB97M-V (7%) and CCSD(T) (5%) met our marks. The highest step of one atom's removal didn't predict the measured activation energies of eight whole etches of Si and SiO₂, and missed our mark. Three of those, all by halogens or their atoms, had a stage for which no path to a stable product was found, and the other five were off by 0.8 eV on average (about 80%). These checks, and any counts of repeated searches, are from calculations in our DFT code, another code. The quickest 26 of 28 steps that were searched afresh in both codes had the same sort of outcome, though in one a search found only a part of the path. Their r²SCAN+rVV10 barriers and other energies differed by a mean 0.018 eV (under 2%), and by at most 0.05 eV but for two reaction energies (0.13 and 0.28 eV), whose searches probably found different products. The other 2 weren't compared.", "In a random 44 steps with a whole barrier, a harder search from another seed moved that by a mean 0.04 eV (3%), and lowered no highest saddle by over 0.05 eV, but in two it found only a barrier 0.3 or 0.5 eV (5 or 48%) higher. Of eight with a partial or stray path, it lowered one by 1.05 eV (75% of those barriers' mean). Of 11 with no barrier, it gave a saddle in one. ", "Energies are electronic ones, extrapolated to no smearing, with no zero-point, thermal or entropy terms and no spin–orbit coupling. They hold for this slab and coverage, and the slab's size wasn't varied for this case.", "A lower adsorbed form may still lie nearby. "], "doubts": ["This is one patch of 1.5 nm² of one glass, whose sites differ from each other and from other patches'. It has strained small rings, and hollows about 5 Å deep."], "reacting_bonds": {"mechanism_searched": "The reacting Si atom gains F, and the O atom from which it parts gains H. The proton goes by way of NH₃, which takes it and gives up one of its own.", "site_and_mechanism": "by a relay", "bonds_to_form": ["Si69–F138", "N140–H139", "O90–H141"], "bonds_to_break": ["F138–H139", "N140–H141", "Si69–O90"]}, "outcome": "Two saddles were found on the path. The step's largest rise is from the adsorbed complex to the products apart.", "values": [{"quantity": "barrier", "definition": "The energy of saddle 2 less that of the adsorbed complex. It's the path's largest rise from a minimum to a later saddle. The path itself starts 0.33 eV above the latter, and no barrier between those two was calculated.", "eV": {"r²SCAN+rVV10": 1.0, "CCSD(T) on a cluster": 0.93, "HSE06-D3(BJ)": 1.04, "rev-vdW-DF2": 1.03, "RPBE": 1.02, "ωB97M-V on a cluster": 0.93}, "agreement": "The slab's 3 methods with dispersion span 0.04 eV, or 4% of r²SCAN+rVV10's value.", "zero_point_term_to_add_eV": {"r²SCAN+rVV10": 0.03}}, {"quantity": "saddle's energy from the gas", "definition": "The energy of saddle 2 less that of the reactants apart. It's negative where the saddle lies below the gas's level.", "eV": {"r²SCAN+rVV10": -0.56, "CCSD(T) on a cluster": -0.28, "HSE06-D3(BJ)": -0.36, "rev-vdW-DF2": -0.41, "RPBE": 0.68, "ωB97M-V on a cluster": -0.37}, "agreement": "The slab's 3 methods with dispersion agree on the sign, and span 0.20 eV, or 36% of r²SCAN+rVV10's value. RPBE, without dispersion, has the opposite sign to r²SCAN+rVV10.", "zero_point_term_to_add_eV": {"r²SCAN+rVV10": 0.23}}, {"quantity": "reverse barrier", "definition": "The energy of saddle 2 less that of the path's end. It's the largest such rise on the way back from the path's end.", "eV": {"r²SCAN+rVV10": 0.83, "CCSD(T) on a cluster": 0.92, "HSE06-D3(BJ)": 0.89, "rev-vdW-DF2": 0.86, "RPBE": 1.31, "ωB97M-V on a cluster": 0.84}, "agreement": "The slab's 3 methods with dispersion span 0.06 eV, or 7% of r²SCAN+rVV10's value.", "zero_point_term_to_add_eV": {"r²SCAN+rVV10": 0.03}}, {"quantity": "largest rise", "definition": "Each method's own largest rise from one state to a later one, between the reactants and the products, among the states that it calculated. In r²SCAN+rVV10 it's from the adsorbed complex to the products apart.", "eV": {"r²SCAN+rVV10": 1.41, "CCSD(T) on a cluster": 1.11, "HSE06-D3(BJ)": 1.33, "rev-vdW-DF2": 1.34, "RPBE": 1.02, "ωB97M-V on a cluster": 1.22}, "agreement": "The slab's 3 methods with dispersion span 0.08 eV, or 6% of r²SCAN+rVV10's value.", "zero_point_term_to_add_eV": {"r²SCAN+rVV10": -0.19}}, {"quantity": "adsorption energy", "definition": "The energy of the adsorbed complex less that of the reactants apart. It's negative where the gas binds, and includes a proton's move to a base. Only places near the reacting sites were searched.", "eV": {"r²SCAN+rVV10": -1.56, "CCSD(T) on a cluster": -1.21, "HSE06-D3(BJ)": -1.4, "rev-vdW-DF2": -1.44, "RPBE": -0.34, "ωB97M-V on a cluster": -1.31}, "agreement": "The slab's 3 methods with dispersion agree on the sign, and span 0.16 eV, or 10% of r²SCAN+rVV10's value. RPBE, without dispersion, has the same sign as r²SCAN+rVV10.", "zero_point_term_to_add_eV": {"r²SCAN+rVV10": 0.2}}, {"quantity": "reaction energy", "definition": "The energy of the products apart less that of the reactants apart. It's negative where the step releases energy. The surface after was relaxed from this path's end, and may not be in its lowest form.", "eV": {"r²SCAN+rVV10": -0.15, "CCSD(T) on a cluster": -0.1, "HSE06-D3(BJ)": -0.07, "rev-vdW-DF2": -0.1, "RPBE": -0.23, "ωB97M-V on a cluster": -0.09}, "agreement": "The slab's 3 methods with dispersion agree on the sign, and span 0.08 eV, or 53% of r²SCAN+rVV10's value. RPBE, without dispersion, has the same sign as r²SCAN+rVV10.", "zero_point_term_to_add_eV": {"r²SCAN+rVV10": 0.01}}, {"quantity": "reaction energy before anything leaves", "definition": "The energy of the path's end less that of the reactants apart.", "eV": {"r²SCAN+rVV10": -1.39, "CCSD(T) on a cluster": -1.2, "HSE06-D3(BJ)": -1.24, "rev-vdW-DF2": -1.27, "RPBE": -0.63, "ωB97M-V on a cluster": -1.21}, "agreement": "The slab's 3 methods with dispersion agree on the sign, and span 0.15 eV, or 11% of r²SCAN+rVV10's value. RPBE, without dispersion, has the same sign as r²SCAN+rVV10.", "zero_point_term_to_add_eV": {"r²SCAN+rVV10": 0.2}}, {"quantity": "desorption energy of what leaves", "definition": "The energy of the products apart less that of the path's end. It includes the surface's relaxation afterwards, and no barrier to it was searched for.", "eV": {"r²SCAN+rVV10": 1.24, "CCSD(T) on a cluster": 1.11, "HSE06-D3(BJ)": 1.17, "rev-vdW-DF2": 1.18, "RPBE": 0.4, "ωB97M-V on a cluster": 1.13}, "agreement": "The slab's 3 methods with dispersion agree on the sign, and span 0.07 eV, or 6% of r²SCAN+rVV10's value. RPBE, without dispersion, has the same sign as r²SCAN+rVV10.", "zero_point_term_to_add_eV": {"r²SCAN+rVV10": -0.19}}], "rate_constants": {"about": "log₁₀ of rates in s⁻¹ over one saddle at one site, by harmonic transition-state theory. Each takes its method's energies, and r²SCAN+rVV10's quantum vibrations of the atoms that the zero-point terms cover, with those under 50 cm⁻¹ raised to that. The spread is that of the methods with dispersion. It isn't the whole error, since tunnelling, other paths, anharmonic motion and the other atoms' entropy are left out. None is given where a barrier is too low for the theory, or from a molecule that the method binds by under 3kT. They haven't been checked against measurements, and aren't rates of growth or etching.", "tables": [{"of": "From the adsorbed complex over saddle 2. The products lie above this saddle, so the whole step can be far slower.", "rates": [{"celsius": 25, "log10_per_second": {"r²SCAN+rVV10": -5.0, "CCSD(T) on a cluster": -3.8, "HSE06-D3(BJ)": -5.6, "rev-vdW-DF2": -5.4, "RPBE": -5.2, "ωB97M-V on a cluster": -3.8}, "spread_in_decades": 1.8}, {"celsius": 250, "log10_per_second": {"r²SCAN+rVV10": 2.6, "CCSD(T) on a cluster": 3.3, "HSE06-D3(BJ)": 2.2, "rev-vdW-DF2": 2.4, "RPBE": 2.5, "ωB97M-V on a cluster": 3.3}, "spread_in_decades": 1.1}, {"celsius": 600, "log10_per_second": {"r²SCAN+rVV10": 6.7, "CCSD(T) on a cluster": 7.1, "HSE06-D3(BJ)": 6.4, "rev-vdW-DF2": 6.5, "RPBE": null, "ωB97M-V on a cluster": 7.1}, "spread_in_decades": 0.7}]}, {"of": "Backwards from the path's end over saddle 2. The molecule can desorb instead, so this doesn't rank gases by how readily they react.", "rates": [{"celsius": 25, "log10_per_second": {"r²SCAN+rVV10": -2.9, "CCSD(T) on a cluster": -4.5, "HSE06-D3(BJ)": -3.9, "rev-vdW-DF2": -3.5, "RPBE": -11.1, "ωB97M-V on a cluster": -3.1}, "spread_in_decades": 1.6}, {"celsius": 250, "log10_per_second": {"r²SCAN+rVV10": 3.1, "CCSD(T) on a cluster": 2.2, "HSE06-D3(BJ)": 2.6, "rev-vdW-DF2": 2.8, "RPBE": -1.5, "ωB97M-V on a cluster": 3.0}, "spread_in_decades": 0.9}, {"celsius": 600, "log10_per_second": {"r²SCAN+rVV10": 6.3, "CCSD(T) on a cluster": 5.7, "HSE06-D3(BJ)": 5.9, "rev-vdW-DF2": 6.1, "RPBE": null, "ωB97M-V on a cluster": 6.2}, "spread_in_decades": 0.6}]}]}, "notes": ["In the adsorbed complex a proton is already shared or has passed to a base, and no other bond has changed. That is the lowest state found before the highest saddle.", "Where two minima follow each other on the path, the saddle between them wasn't located. They can differ in conformation or in bonding.", "A separate search over sites and conformers found no product of this equation alone that lies more than 0.05 eV below this path's."], "states": {"about": "All of these are r²SCAN+rVV10's, unless a key names another method. An atom's number is its place in the cell, and a bonded neighbour is any atom within about 1.3 times the sum of the covalent radii, which at a saddle can be a mere contact. Energies count from the surface before the step, with any arriving gas far away. An imaginary wavenumber is from DFT's curvature along a direction that the optimiser's model gave, so its size is roughly a lower limit. Stiff vibrations are the harmonic ones above 1300 cm⁻¹, of the atoms around the reacting bonds alone. A slab's gap and edges are those of the whole thin slab at its k-points, surface states and underside included, so they aren't the material's own. Where a molecule has no bound empty level, its LUMO is a state of its box. The dipole is the whole cell's, and is positive where its positive end is on top. Bader's charges are from VASP's smooth valence density, in basins that critic2 found, and in tests lay up to 0.23 e from those of our DFT code (about 6% of Si's, and 10% of H's). ", "in_order": [{"state": "the surface before the step", "is": "a minimum", "lengths_Å": {"Si69–O90": 1.62}, "stiff_vibrations_per_cm": [3728], "bonded_neighbours_Å": {"Si69": "O77 1.60, O76 1.61, O90 1.62, O58 1.65", "O90": "H91 0.97, Si69 1.62"}, "bader_charges_e": {"Si69": 3.23, "O90": -1.47}, "gap_eV": {"r²SCAN+rVV10": 5.6, "HSE06-D3(BJ)": 6.5}, "band_edges_from_the_vacuum_eV": {"r²SCAN+rVV10": {"highest_filled": -7.0, "lowest_empty": -1.4}, "HSE06-D3(BJ)": {"highest_filled": -7.68, "lowest_empty": -1.18}}, "dipole_e_Å": -0.08}, {"state": "the first arriving gas", "is": "a molecule of HF", "lengths_Å": {"F138–H139": 0.92}, "stiff_vibrations_per_cm": [4055], "bonded_neighbours_Å": {"F138": "H139 0.92", "H139": "F138 0.92"}, "bader_charges_e": {"F138": -0.77, "H139": 0.77}, "homo_lumo_gap_eV": {"r²SCAN+rVV10": 9.72, "HSE06-D3(BJ)": 10.73}}, {"state": "the second arriving gas", "is": "a molecule of NH₃", "lengths_Å": {"N140–H141": 1.01}, "stiff_vibrations_per_cm": [1663, 1665, 3449, 3570, 3574], "bonded_neighbours_Å": {"N140": "H142 1.01, H141 1.01, H143 1.01", "H141": "N140 1.01"}, "bader_charges_e": {"N140": -1.23, "H141": 0.41}, "homo_lumo_gap_eV": {"r²SCAN+rVV10": 6.21, "HSE06-D3(BJ)": 6.75}}, {"state": "the adsorbed complex", "is": "a minimum off the path, the lowest that was found before the step's heavy atoms react, which may lie at another site", "energy_eV": -1.56, "lengths_Å": {"N140–H139": 1.15, "F138–H139": 1.31, "N140–H141": 1.02, "F138–H93": 1.57, "F138–H91": 1.63}, "bonded_neighbours_Å": {"H91": "O90 0.99", "H93": "O92 1.00", "F138": "none", "H139": "N140 1.15", "N140": "H141 1.02, H142 1.02, H143 1.02, H139 1.15", "H141": "N140 1.02"}, "bader_charges_e": {"H91": 0.72, "H93": 0.7, "F138": -0.79, "H139": 0.62, "N140": -1.32, "H141": 0.51, "sum over the atoms from the gas": 0.03}, "gap_eV": {"r²SCAN+rVV10": 5.63, "HSE06-D3(BJ)": 6.54}, "dipole_e_Å": 0.01}, {"state": "the path's start", "is": "a minimum", "energy_eV": -1.23, "lengths_Å": {"Si69–F138": 3.39, "N140–H139": 1.5, "O90–H141": 3.01, "F138–H139": 1.01, "N140–H141": 1.02, "Si69–O90": 1.63}}, {"state": "saddle 1", "is": "a saddle", "energy_eV": -1.11, "lengths_Å": {"Si69–F138": 2.24, "N140–H139": 1.28, "O90–H141": 3.82, "F138–H139": 1.14, "N140–H141": 1.02, "Si69–O90": 1.64}, "angles_deg": {"H139–F138–Si69": 104, "O90–Si69–F138": 77, "F138–H139–N140": 175, "H141–N140–H139": 107, "N140–H141–O90": 60, "Si69–O90–H141": 72}, "bonded_neighbours_Å": {"Si69": "O77 1.61, O76 1.62, O90 1.64, O58 1.72, F138 2.24", "O90": "H91 0.98, Si69 1.64", "F138": "H139 1.14, Si69 2.24", "H139": "F138 1.14, N140 1.28", "N140": "H142 1.01, H141 1.02, H143 1.03, H139 1.28", "H141": "N140 1.02"}, "bader_charges_e": {"Si69": 3.24, "O90": -1.48, "F138": -0.8, "H139": 0.65, "N140": -1.3, "H141": 0.48}, "gap_eV": {"r²SCAN+rVV10": 5.69, "HSE06-D3(BJ)": 6.44}, "dipole_e_Å": 0.24}, {"state": "intermediate 1", "is": "a minimum", "energy_eV": -1.27, "lengths_Å": {"Si69–F138": 1.79, "N140–H139": 1.06, "O90–H141": 3.74, "F138–H139": 1.56, "N140–H141": 1.02, "Si69–O90": 1.67}}, {"state": "intermediate 2", "is": "a minimum", "energy_eV": -1.17, "lengths_Å": {"Si69–F138": 1.66, "N140–H139": 1.07, "O90–H141": 3.27, "F138–H139": 3.8, "N140–H141": 1.04, "Si69–O90": 1.67}}, {"state": "saddle 2", "is": "a saddle", "energy_eV": -0.56, "lengths_Å": {"Si69–F138": 1.59, "N140–H139": 1.02, "O90–H141": 1.02, "F138–H139": 4.96, "N140–H141": 1.66, "Si69–O90": 2.23}, "angles_deg": {"H139–F138–Si69": 79, "O90–Si69–F138": 73, "F138–H139–N140": 62, "H141–N140–H139": 107, "N140–H141–O90": 170, "Si69–O90–H141": 114}, "stiff_vibrations_per_cm": [1630, 1654, 1677, 2686, 3425, 3505, 3537, 3564], "bonded_neighbours_Å": {"Si69": "F138 1.59, O76 1.63, O77 1.64, O58 1.67, O90 2.23", "O90": "H91 0.97, H141 1.02, Si69 2.23", "F138": "Si69 1.59", "H139": "N140 1.02", "N140": "H142 1.01, H139 1.02, H143 1.02", "H141": "O90 1.02"}, "bader_charges_e": {"Si69": 3.25, "O90": -1.38, "F138": -0.85, "H139": 0.44, "N140": -1.27, "H141": 0.66}, "gap_eV": {"r²SCAN+rVV10": 5.62, "HSE06-D3(BJ)": 6.53}, "dipole_e_Å": 0.03}, {"state": "the path's end", "is": "a minimum", "energy_eV": -1.39, "lengths_Å": {"Si69–F138": 1.59, "N140–H139": 1.01, "O90–H141": 1.0, "F138–H139": 5.45, "N140–H141": 1.77, "Si69–O90": 4.0}, "stiff_vibrations_per_cm": [1635, 1641, 1674, 3119, 3438, 3554, 3571, 3774], "bonded_neighbours_Å": {"Si69": "O77 1.59, O76 1.61, O58 1.63, F138 1.59", "O90": "H91 0.96, H141 1.00", "F138": "Si69 1.59", "H139": "N140 1.01", "N140": "H142 1.01, H139 1.01, H143 1.02", "H141": "O90 1.00"}, "bader_charges_e": {"Si69": 3.25, "O90": -1.33, "F138": -0.85, "H139": 0.43, "N140": -1.27, "H141": 0.68}, "gap_eV": {"r²SCAN+rVV10": 5.53, "HSE06-D3(BJ)": 6.42}, "dipole_e_Å": 0.08}, {"state": "the surface after the step", "is": "a minimum", "lengths_Å": {"Si69–F138": 1.58}, "bonded_neighbours_Å": {"Si69": "F138 1.58, O77 1.59, O76 1.61, O58 1.64", "F138": "Si69 1.58"}, "bader_charges_e": {"Si69": 3.25, "F138": -0.85}, "gap_eV": {"r²SCAN+rVV10": 5.57, "HSE06-D3(BJ)": 6.45}, "band_edges_from_the_vacuum_eV": {"r²SCAN+rVV10": {"highest_filled": -6.83, "lowest_empty": -1.26}, "HSE06-D3(BJ)": {"highest_filled": -7.5, "lowest_empty": -1.04}}, "dipole_e_Å": 0.07}, {"state": "the first leaving gas", "is": "a molecule of H₂O", "lengths_Å": {"O90–H141": 0.96}, "stiff_vibrations_per_cm": [1637, 3781, 3884], "bonded_neighbours_Å": {"O90": "H91 0.96, H141 0.96", "H141": "O90 0.96"}, "bader_charges_e": {"O90": -1.24, "H141": 0.61}, "homo_lumo_gap_eV": {"r²SCAN+rVV10": 7.2, "HSE06-D3(BJ)": 7.96}}, {"state": "the second leaving gas", "is": "a molecule of NH₃", "lengths_Å": {"N140–H139": 1.01}, "stiff_vibrations_per_cm": [1661, 1662, 3443, 3564, 3565], "bonded_neighbours_Å": {"H139": "N140 1.01", "N140": "H143 1.01, H142 1.01, H139 1.01"}, "bader_charges_e": {"H139": 0.39, "N140": -1.2}, "homo_lumo_gap_eV": {"r²SCAN+rVV10": 6.21, "HSE06-D3(BJ)": 6.76}}]}, "structures": {"about": "Positions in Å of the reacting groups and the atoms that hold them, with the vacuum along +z. The minima and saddles are r²SCAN+rVV10's. The slab is periodic in its plane, so two bonded atoms may be printed a cell apart.", "the path's start": "O58 5.83 11.25 12.67; Si69 5.95 11.24 14.32; O76 4.59 10.62 14.93; O77 5.99 12.76 14.80; O90 7.16 10.26 14.79; H91 8.03 10.40 14.40; F138 7.01 11.74 17.49; H139 6.64 10.80 17.52; N140 6.01 9.43 17.51; H141 5.18 9.49 16.93; H142 5.72 9.11 18.43; H143 6.60 8.71 17.10", "saddle 1": "O58 5.86 11.20 12.75; Si69 6.02 11.20 14.46; O76 4.60 10.58 14.91; O77 6.01 12.78 14.74; O90 7.32 10.21 14.64; H91 7.84 10.14 13.82; F138 6.29 11.13 16.68; H139 5.92 10.09 16.98; N140 5.46 8.92 17.22; H141 4.51 8.90 16.87; H142 5.45 8.67 18.20; H143 6.01 8.22 16.70", "saddle 2": "O58 6.02 11.05 12.86; Si69 5.97 11.25 14.51; O76 4.48 10.83 15.03; O77 5.85 12.88 14.61; O90 6.29 9.06 14.80; H91 6.49 8.64 13.94; F138 7.23 11.09 15.48; H139 4.82 6.84 16.32; N140 4.32 7.58 15.84; H141 5.46 8.57 15.15; H142 3.75 8.08 16.52; H143 3.69 7.16 15.17", "the path's end": "O58 5.84 11.31 12.70; Si69 5.88 11.39 14.33; O76 4.54 10.73 14.93; O77 5.97 12.88 14.86; O90 6.66 8.17 16.58; H91 6.88 8.92 16.02; F138 7.10 10.52 14.86; H139 3.93 6.78 17.23; N140 3.99 7.50 16.51; H141 5.67 8.05 16.52; H142 3.33 8.24 16.74; H143 3.68 7.08 15.64"}, "run_times": ["search for the step's paths with the learned potential PET-MAD and D3(BJ) (143 atoms): 6,218 s on 16 vCPUs (AMD EPYC).", "starts for a second search with the learned potential PET-MAD and D3(BJ) (143 atoms): 460 s on 8 vCPUs (AMD EPYC).", "searches for saddles and their ends with a learned potential, and not DFT (143 atoms): 114 s on one shared H100.", "single points on a second search's paths with the learned potential PET-MAD and D3(BJ) (143 atoms): 337 s on 4 vCPUs (AMD EPYC).", "search for the lowest product with the learned potential PET-MAD and D3(BJ), 2 runs (139 to 143 atoms): 328 to 654 s each on 16 vCPUs (AMD EPYC, Intel Xeon).", "first guesses at the step's saddles with the learned potential PET-MAD and D3(BJ) (139 atoms): 343 s on 16 vCPUs (Intel Xeon).", "relaxations with a learned potential, and not DFT (136 atoms): 11 s on one shared H100.", "checks of the proposed structures with the learned potential PET-MAD and D3(BJ) (139 atoms): 68 s on 8 vCPUs (Intel Xeon).", "search for adsorbed complexes with the learned potential PET-MAD and D3(BJ), 2 runs (143 atoms): 1,146 to 1,303 s each on 16 vCPUs (Intel Xeon).", "single points of a molecule or a capped cluster in HSE06-D3(BJ), ωB97M-V, r²SCAN+rVV10, in a triple-zeta basis, in PySCF, 10 runs (2 to 15 atoms): 8 to 102 s each on 8 vCPUs (AMD EPYC, Intel Xeon).", "CCSD(T) of a molecule or a capped cluster in a triple-zeta basis, with MP2 in a quadruple-zeta one, in PySCF, 6 runs (2 to 9 atoms): 7 to 90 s each on 8 vCPUs (AMD EPYC).", "CCSD(T) of a molecule or a capped cluster in a triple-zeta basis, with MP2 in a quadruple-zeta one, in PySCF, 4 runs (15 atoms): 186 to 279 s each on 16 vCPUs (AMD EPYC, Intel Xeon)."]}